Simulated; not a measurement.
{"molecule": "Mg(NH2)(NEt2)", "what": "The cross section and rate for the ionisation of amido(diethylamido)magnesium by electrons, with its polarisability, in the gas", "formula": "C4H12MgN2", "ligands": {"NH2": "amido", "NEt2": "diethylamido"}, "about": "Each species is calculated as one molecule in vacuum, in its lowest form found. Molecules are chosen to fill series, and some have never been made.", "series": ["The ions of M(NH2)(NEt2), in the gas", "The ions of Mg(NEt2)X, in the gas", "The ions of Mg(NH2)X, in the gas"], "method": {"structure": "The lowest form found of the neutral, a singlet, from starts that the learned potential OrbMol-v2 proposed. It was relaxed in ωB97X-D3(BJ), in PySCF.", "cross_section": "The binary-encounter-Bethe (BEB) model of Kim and Rudd (Phys. Rev. A 50, 3954), a formula with no fitted constant, on the binding and kinetic energies of Hartree–Fock orbitals from PySCF 2.15.1. Those are in def2-TZVP. The level with the largest share (99%) of the orbital that ωB97X-D3(BJ)'s ion lacks is moved to ωB97M-V's vertical ionisation energy, as is any that lies above that, and the others keep Hartree–Fock's energies, which are often too deep. The rates depend strongly on those levels, so they're rougher than the peak. It's the total over all the ions that a collision gives, but leaves out excitation followed by autoionisation. Orbitals of like energies are listed together. Atoms beyond Ne have that basis uncontracted, and SBKJC core potentials, after Huo and Kim (Chem. Phys. Lett. 319, 576). Ionisation from those cores is left out.", "on_G₀W₀'s_levels": "The same sum, on ωB97X-D3(BJ)'s orbitals in that basis, with their binding energies from PySCF's G₀W₀ (density-fitted, by analytic continuation), and with no level moved. Each estimates a band of the photoelectron spectrum, without spin–orbit coupling, though beyond about 20 eV a real band often breaks up into satellites. Levels that DFT puts deeper than 40 eV only keep DFT's energies, and are marked so. A level's make-up is Löwdin's, in the free atoms' orbitals.", "dipole_and_polarisability": "ωB97M-V without its VV10 term, in PySCF, with all electrons in x2c-TZVPPall and diffuse functions. The polarisability is the electronic part alone, from the dipole in small static fields."}, "checks_against_measurements": ["On 13 measured peak cross sections of main-group molecules (etchants, CO2 and halides of Si, Ga, Ge and Sn), BEB on Hartree–Fock's levels is off by a mean of 1.54 Å² (20.6%), and it misses the limits that were set beforehand (20% in values, 50% in their differences, and 85% of those with the right sign). Its mean signed error is -9.8%, and its largest is 3.71 Å². Its differences between related molecules are 38% off, and 10 of the 11 that are clearly not zero have the right sign. On those 13, BEB on G₀W₀'s levels is off by 22.7%, and misses the limits too. On 7 more (alcohols, oxides of nitrogen and C2H2), which are too few to judge, the two are off by 12.5% and 20.6%, or 16.1% and 19.5% with a rough value for SiMe4.", "The rates, and the cross sections away from the peak, aren't checked.", "On 240 measured photoelectron bands up to 20 eV, of 50 small closed-shell molecules with no metal (matched in order), G₀W₀ is off by a mean of 0.24 eV (1.6%) and at most 1.0 eV, which passes the limit of 3% that was set beforehand. On 58 measured first bands of closed shells, many with heavy atoms, G₀W₀ is off by a mean of 0.15 eV (1.3%) and at most 0.5 eV, which passes the limit of 3% that was set beforehand. Radicals' aren't checked.", "On 16 measured polarisabilities (of hydrides, halides, three metallocenes and OsO4), ωB97M-V is off by a mean of 0.31 Å³ (3.6%), which passes the limit of 6% that was set beforehand, as do its trends. It had no case like this one, so this counts as unchecked."], "vertical_ionisation_energy_eV": {"ωB97M-V": 7.33, "PBE0-D3(BJ)": 7.18, "r²SCAN-D4": 7.01, "B2GP-PLYP-D3(BJ)": 7.34, "CCSD(T)": 7.43}, "Hartree–Fock_orbitals_[binding_eV,kinetic_eV,electrons]": [[8.4, 38.2, 2, "moved to the ionisation energy"], [9.4, 36.9, 2], [11.5, 39.4, 2], [12.7, 40.8, 2], [12.9, 28.8, 2], [13.3, 35.9, 2], [13.8, 29.4, 4], [14.7, 29.0, 2], [15.5, 31.6, 2], [15.9, 34.2, 2], [16.2, 24.5, 2], [16.9, 29.1, 2], [17.1, 23.9, 2], [21.1, 34.9, 2], [22.4, 36.9, 2], [25.8, 38.5, 2], [27.8, 35.6, 2], [28.6, 48.6, 2], [31.5, 44.5, 2], [305.5, 436.0, 8], [421.3, 601.9, 4]], "BEB_cross_section_Å²": {"8 eV": 0.163, "10 eV": 0.74, "12 eV": 1.51, "15 eV": 3.24, "20 eV": 7.22, "30 eV": 13.0, "50 eV": 17.7, "70 eV": 18.6, "100 eV": 18.0, "200 eV": 14.2, "500 eV": 8.26, "1000 eV": 4.98}, "its_peak": {"eV": 72, "Å²": 18.7}, "BEB_rate_coefficient_for_Maxwellian_electrons_m³_per_s": {"kT = 2 eV": {"value": 9.1e-16, "with_the_methods'_highest_and_lowest_ionisation_energies": [8.7e-16, 1.1e-15]}, "kT = 3 eV": {"value": 5.3e-15, "with_the_methods'_highest_and_lowest_ionisation_energies": [5.2e-15, 5.9e-15]}, "kT = 5 eV": {"value": 2.9e-14, "with_the_methods'_highest_and_lowest_ionisation_energies": [2.8e-14, 3e-14]}, "kT = 10 eV": {"value": 1.4e-13, "with_the_methods'_highest_and_lowest_ionisation_energies": [1.3e-13, 1.4e-13]}}, "on_G₀W₀'s_levels": {"G₀W₀_levels_[binding_eV,kinetic_eV,electrons,make-up]": [[7.6, 38.8, 2, "75% N 2p"], [8.7, 37.5, 2, "98% N 2p"], [10.6, 41.0, 2, "57% N 2p"], [11.9, 41.8, 2, "68% C 2p"], [12.2, 29.5, 2, "51% C 2p, 48% H 1s"], [12.4, 36.1, 2, "73% N 2p"], [13.0, 31.7, 2, "56% C 2p, 36% H 1s"], [13.2, 28.5, 2, "50% C 2p, 41% H 1s"], [13.9, 29.7, 2, "55% C 2p, 33% H 1s"], [14.5, 32.2, 2, "68% C 2p"], [15.1, 35.0, 2, "64% N 2p, 34% H 1s"], [15.2, 25.0, 2, "64% C 2p, 32% H 1s"], [15.7, 29.6, 2, "58% C 2p, 20% H 1s"], [15.9, 24.1, 2, "60% C 2p, 26% H 1s"], [18.9, 35.6, 2, "34% C 2p, 27% H 1s"], [20.1, 38.2, 2, "39% C 2s, 33% H 1s"], [22.7, 39.5, 2, "42% C 2s, 28% H 1s"], [24.4, 36.5, 2, "57% C 2s, 25% H 1s"], [24.9, 49.4, 2, "63% N 2s, 32% H 1s"], [26.8, 44.9, 2, "37% N 2s, 35% C 2s"], [279.6, 435.5, 8, "99% C 1s", "DFT's"], [390.2, 601.4, 4, "100% N 1s", "DFT's"]], "BEB_cross_section_Å²": {"8 eV": 0.0905, "10 eV": 0.768, "12 eV": 1.67, "15 eV": 3.92, "20 eV": 8.52, "30 eV": 14.9, "50 eV": 19.8, "70 eV": 20.7, "100 eV": 19.9, "200 eV": 15.5, "500 eV": 8.96, "1000 eV": 5.39}, "its_peak": {"eV": 70, "Å²": 20.7}, "BEB_rate_coefficient_for_Maxwellian_electrons_m³_per_s": {"kT = 2 eV": 9.9e-16, "kT = 3 eV": 6.1e-15, "kT = 5 eV": 3.3e-14, "kT = 10 eV": 1.6e-13}, "agreement": "Its first level, at 7.58 eV, is 3% above ωB97M-V's vertical ionisation energy. Its peak is 11% above that on Hartree–Fock's levels, and its rate at kT = 3 eV is 14% above theirs."}, "in_ωB97M-V": {"dipole_moment_D": 0.27, "mean_polarisability_Å³": 14.2}, "atoms_in_ωB97X-D3(BJ)_Å": "Mg 0.000 0.000 0.000; N -1.192 -1.104 0.968; H -0.989 -2.014 1.356; H -2.155 -0.897 1.194; C 1.866 2.067 1.171; C 2.068 2.078 -0.340; N 1.202 1.112 -0.972; C 1.333 1.066 -2.409; C 0.391 0.023 -2.999; H 0.822 2.320 1.431; H 2.512 2.795 1.686; H 2.100 1.071 1.593; H 3.138 1.871 -0.562; H 1.876 3.105 -0.721; H 1.110 2.054 -2.869; H 2.375 0.823 -2.714; H -0.662 0.263 -2.759; H 0.618 -0.984 -2.600; H 0.467 -0.040 -4.095", "run_times": ["ωB97X-D3(BJ) relaxations of a neutral species, with its vibrations, and its single points in four functionals and with spin–orbit coupling, and its ions at that structure, its Hartree–Fock orbitals and its dipole in small fields, in PySCF (19 atoms): 446 s on 8 vCPUs (AMD EPYC).", "ωB97X-D3(BJ) single points of a neutral and its cation, with the neutral's Hartree–Fock orbitals and G0W0 levels, in PySCF (19 atoms): 114 s on 8 vCPUs (AMD EPYC)."]}